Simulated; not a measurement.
{"formula": "Sc2AgZn6", "space_group": "P6/mmm", "property": "orbital make-up of the electronic states", "method": {"name": "r²SCAN, with Löwdin's projections of the states", "program": "our DFT code", "known_error": "In our tests on 61 crystals, our DFT code and VASP agreed within 0.05 eV on a centre and 1 point on a share nine times in ten, but another choice of orbitals often changes a share by 10 to 60% of itself, and typically moves a centre by 0.1 eV, or by 0.3 for an early metal's d and 0.7 for a metal's p."}, "notes": ["Our DFT code projects the states on free atoms' orbitals, made orthogonal by Löwdin's method, and our own script averages over energy, so counts and shares are approximate.", "A shell's centre is the mean energy of the middle 80% of its filled states, over all its element's atoms, and its marks are the means around their 10% and 90% points. Its count includes its share of the bonds, so a formally empty shell has one too.", "In our tests against measurement (in arXiv:1505.05245 and arXiv:2007.11150), r²SCAN put the d states of Zn and Cd 1.6 to 3.2 eV too high.", "Energies are from the Fermi level, and states are counted down to −12 eV, or −17 for Sc 3d and Zn 3d. A shell may have gaps between its marks, so its centre is a mean and needn't be a level. Weight in a distant band can pull a mark far out, and the centre too.", "Densities of states are of both spins, and are converged to about 5%, except beside narrow peaks and in dips. Those at the Fermi level are averaged over about 0.1 eV, so beside a steep edge they take in its tail.", "The d shell of Sc is wide enough to take in part of the neighbours' states, so its weight in the filled states and at the Fermi level can be too high."], "caution": "Some of these results are doubtful; see the notes after them.", "values": {"filled_shells": {"Sc 3d": {"electrons_per_atom": 2.3, "centre_eV": -1.78, "lower_mark_eV": -5.5, "upper_mark_eV": -0.3}, "Ag 4d": {"electrons_per_atom": 9.9, "centre_eV": -5.06, "lower_mark_eV": -6.2, "upper_mark_eV": -4.1}, "Zn 3d": {"electrons_per_atom": 10.0, "centre_eV": -7.53, "lower_mark_eV": -8.0, "upper_mark_eV": -7.0}}, "states_at_the_fermi_level_per_eV_per_atom": 0.5, "mean_states_per_eV_per_atom_in_ranges_from_the_fermi_level": {"−1.5 to 0 eV": 0.45, "−0.3 to 0 eV": 0.37, "0 to 0.3 eV": 0.64, "0 to 1.5 eV": 0.44}, "shares_at_the_fermi_level_percent": {"Sc 3d": 58, "Zn 3d": 2, "Ag 4d": 1, "the rest": 40}, "states_at_the_fermi_level_per_eV_per_atom_of_its_element": {"Sc 3d": 1.29, "Ag 4d": 0.038, "Zn 3d": 0.013}}, "structure": {"cell": {"a": 7.518, "c": 3.037}, "sites": [["Sc", "2c", "1/3", "2/3", 0], ["Ag", "1a", 0, 0, 0], ["Zn", "6k", 0.33, 0, 0.5]], "relaxed_in": "r²SCAN", "starting_structure": "a calculated one from the Alexandria database"}, "ground_state": {"method": "r²SCAN", "program": "our DFT code", "energy_above_hull_meV_per_atom": 64, "magnetic_order": "none"}, "notes_on_the_results": {"notes": ["Within 1.5 eV of the Fermi level the density of states, per eV and atom and averaged over about 0.1 eV, is highest (0.66) at +0.20 eV. It stays above half of that from −0.42 to +0.68 eV. Within 1.5 eV of the Fermi level it is lowest (0.31) at +0.75 eV.", "The rest of the states lies in shells that aren't named, such as most elements' outer s, or in no orbital, as between the atoms. At the Fermi level it is so large that the named shells are a poor description. Most metals' empty p shells aren't projected on, so their neighbours' counts and shares take in part of that weight."]}, "run_times": {"this_property": ["Our DFT code, r²SCAN single point with density of states (9 atoms, 432 k-points, 2,200-point k-mesh for the density of states): 14 s on 16 vCPUs (AMD EPYC)."]}}